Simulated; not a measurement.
{"material": "I4/mcm TiSb₂(101) on Pm-3m TbHg(110)", "family": "joints between two conductors", "design": {"substrate": "TbHg", "film": "TiSb2", "fit": 1}, "method": "One abrupt interface between two stoichiometric slabs in vacuum, at 0 K, with the film strained to the substrate. Indices are on the axes of each space group's standard setting. Each crystal was relaxed beforehand in r²SCAN+rVV10 in VASP. The learned potential PET-MAD ranked its faces and endings, and with D3 chose the arrangement, and but for magnetic metals and some other magnets set the film's thinning and inner displacements and each slab's far face, which DFT holds as they are. r²SCAN+rVV10 in our DFT code (PAW, 480 eV, dipole correction) relaxed up to 6 Å on each side of the interface, and the same atoms of each slab alone, for up to three pairs of endings. The values are those of the pair with the highest work of separation less the cost of its two cuts, which is the potential's less what the bare slabs gain in DFT.", "check_against_measurements": {"summary": "The works were compared with published values for 30 pairs. The 6 pairs of solid elements, whose values rest on estimated surface energies, were 0.27 J/m² off (root mean square), but the 24 of a metal on a carbide, nitride or boride, mostly measured as liquid drops and then raised by 28% (the median by which the solid metals' calculated surface energies exceed their liquids' measured surface tensions), were 1.3 J/m² too high on average, and their differences hardly beat predicting none (1.15 against 1.26 J/m²). The work functions of 41 faces, nearly all of elements, were 0.31 eV off, and 0.11 eV too low on average. Works between other compounds, and the distance, are unchecked. About a fifth of the library was added after this comparison: most of its magnets, ordered alloys and semimetals, every crystal of over 24 atoms, and those with Pr, Nd or a noble gas.", "properties": {"work of separation": {"bar": "missed, with an error in a change of 1.18 J/m², against a bar of 0.45 and 1.44 for predicting no change", "least_change_taken_as_resolved": "1.45 J/m²"}, "contact potential": {"bar": "missed, with an error in a change of 0.41 eV, against a bar of 0.30 and 0.82 for predicting no change", "least_change_taken_as_resolved": "0.45 eV"}}}, "known_limit": "Where our DFT code holds a lanthanide's 4f shell in the core, it uses pslibrary's PAW files with an added f projector. That projector was set by agreement with VASP, so a repeat in VASP isn't wholly independent.", "warnings": ["The 4f electrons of Tb are held in the core, as for a trivalent atom, by pslibrary's PAW files with an added f projector that was set by agreement with VASP.", "Nothing tests how far the two crystals would react in time, or whether this interface could be grown. Other faces, endings or oxygen contents can give very different values."], "substrate": {"formula": "TbHg", "space_group": "Pm-3m", "lattice_lengths_A": [3.695, 3.695, 3.695], "face": "(110)", "cells_in_the_ending": 1, "outer_planes_before_relaxing": "TbHg, TbHg at 2.6 Å", "on_the_relaxed_bare_face": "each element's outermost atom lies at a depth of 0.0 Å for Tb and 0.1 Å for Hg", "bare_work_function_eV": 3.73}, "film": {"formula": "TiSb2", "space_group": "I4/mcm", "lattice_lengths_A": [6.677, 6.677, 5.785], "face": "(101)", "cells_in_the_ending": 1, "outer_planes_before_relaxing": "Sb, Ti at 0.4 Å, Sb at 0.9 Å, Sb at 2.2 Å", "on_the_relaxed_bare_face": "each element's outermost atom lies at a depth of 0.0 Å for Sb and 0.7 Å for Ti", "note": "The lattice lengths are the unstrained crystal's, and the bare levels the strained film's.", "bare_work_function_eV": 4.48}, "fit": "2 cells of TiSb₂(101) on 3 of TbHg(110), with [010] along [1-11], in 57.9 Å² and 66 atoms; the film is strained by +2.4% and −4.2% in the plane and +0.7% along its normal", "values": {"work_of_separation_J_per_m2": 2.1, "shortest_distance_across_A": 2.82, "contact_potential_eV": 0.74}, "standard_errors": {}, "definitions": {"work_of_separation_J_per_m2": "The energy to part the interface into two relaxed slabs, with the film still strained.", "shortest_distance_across_A": "The shortest distance between an atom of the substrate and one of the film.", "contact_potential_eV": "The film's work function less the substrate's, on the bare faces that join."}, "search": ["the learned potential PET-MAD, with D3's dispersion, relaxed 32 placings, and has a work of separation of 2.24 J/m² for this one", "TbHg ends, before relaxing and in one cell of its face, in TbHg, TbHg at 2.6 Å", "TiSb₂ ends, before relaxing and in one cell of its face, in Sb, Ti at 0.4 Å, Sb at 0.9 Å, Sb at 2.2 Å", "the potential has no spin, and was given Y in place of Tb"], "other_endings": [], "bonding": "shortest distance across 2.82 Å (Sb–Hg, the film's atom first); contacts within 1.17 times their covalent radii and 0.7 Å of both atoms' shortest: Sb–Hg 3.5 per nm² at 2.82–2.87 Å, Ti–Hg 3.5 per nm² at 2.89–3.09 Å, Sb–Tb 13.8 per nm² at 2.99–3.48 Å, Ti–Tb 1.7 per nm² at 3.34 Å", "structure": {"cell_A": [[3.695, 5.225, 0.0], [-7.389, 5.225, 0.0], [0.0, 0.0, 38.4]], "symbols": "Tb Hg Tb Hg Tb Hg Tb Hg Tb Hg Tb Hg Tb Hg Tb Hg Tb Hg Tb Hg Tb Hg Tb Hg Tb Hg Tb Hg Tb Hg Sb Ti Sb Sb Ti Sb Sb Ti Sb Sb Ti Sb Sb Ti Sb Sb Ti Sb Sb Ti Sb Sb Ti Sb Sb Ti Sb Sb Ti Sb Sb Ti Sb Sb Ti Sb", "substrate_atoms": 30, "positions_from_the_learned_potential_A": [[-3.7, 5.21, 6.95], [-1.85, 7.83, 6.92], [-3.69, 7.83, 9.55], [-1.85, 5.22, 9.52], [-3.69, 5.22, 12.16], [-1.85, 7.84, 12.16], [-3.64, 7.89, 14.76], [-1.89, 5.2, 14.83], [-3.52, 5.4, 17.74], [-1.57, 7.93, 17.18], [-3.7, 10.44, 6.95], [-5.55, 7.83, 6.92], [0.0, 2.6, 9.55], [-5.54, 5.22, 9.52], [0.0, 0.0, 12.16], [1.85, 2.61, 12.16], [0.02, 2.51, 14.7], [-5.51, 5.25, 15.18], [-0.19, 0.37, 18.16], [1.8, 2.6, 17.19], [-0.0, 5.21, 6.95], [-1.85, 2.6, 6.92], [0.0, 7.83, 9.55], [1.84, 5.22, 9.52], [-0.0, 5.22, 12.16], [-1.85, 2.61, 12.16], [-0.06, 7.86, 14.63], [1.88, 5.12, 14.83], [0.01, 5.13, 17.38], [-2.0, 2.55, 16.94], [-2.42, 2.44, 31.48], [0.44, 2.87, 30.92], [-1.03, 5.37, 30.8], [-3.63, 4.8, 29.43], [-5.33, 7.14, 28.8], [-0.73, 2.64, 28.37], [-0.87, 5.15, 27.06], [-3.68, 5.93, 26.65], [-3.49, 3.09, 26.19], [-0.38, 2.42, 24.86], [-2.05, 4.78, 24.43], [-4.88, 5.6, 24.04], [-3.14, 2.84, 22.64], [-0.37, 3.65, 22.24], [-2.12, 6.0, 21.83], [-4.64, 5.29, 20.53], [1.32, 2.61, 20.01], [-1.57, 3.53, 19.59], [-4.27, 7.67, 31.48], [-1.4, 8.1, 30.92], [-6.57, 5.37, 30.8], [1.91, 4.8, 29.43], [0.22, 7.14, 28.8], [-2.58, 7.87, 28.37], [-6.41, 5.15, 27.06], [1.87, 5.93, 26.65], [2.05, 3.09, 26.19], [-2.22, 7.65, 24.86], [-3.91, 10.04, 24.4], [0.69, 5.6, 24.02], [-4.99, 8.09, 22.63], [-2.27, 8.83, 22.27], [-0.22, 0.84, 21.57], [1.02, 5.4, 20.32], [-0.63, 7.69, 20.03], [-3.31, 8.21, 19.51]], "relaxed_positions_A": [[-3.7, 5.21, 6.95], [-1.85, 7.83, 6.92], [-3.69, 7.83, 9.55], [-1.85, 5.22, 9.52], [-3.69, 5.22, 12.16], [-1.85, 7.84, 12.16], [-3.65, 7.88, 14.75], [-1.94, 5.16, 14.83], [-3.58, 5.42, 17.74], [-1.56, 7.93, 17.15], [-3.7, 10.44, 6.95], [-5.55, 7.83, 6.92], [0.0, 2.6, 9.55], [-5.54, 5.22, 9.52], [0.0, 0.0, 12.16], [1.85, 2.61, 12.16], [0.02, 2.5, 14.69], [-5.51, 5.24, 15.2], [-0.18, 0.38, 18.1], [1.81, 2.6, 17.18], [-0.0, 5.21, 6.95], [-1.85, 2.6, 6.92], [0.0, 7.83, 9.55], [1.84, 5.22, 9.52], [0.0, 5.22, 12.16], [-1.85, 2.61, 12.16], [-0.08, 7.83, 14.6], [1.89, 5.12, 14.81], [-0.01, 5.14, 17.32], [-2.05, 2.57, 16.94], [-2.36, 2.41, 31.48], [0.51, 2.84, 30.92], [-0.97, 5.33, 30.8], [-3.57, 4.77, 29.43], [-5.26, 7.11, 28.8], [-0.67, 2.61, 28.38], [-0.8, 5.11, 27.07], [-3.61, 5.89, 26.66], [-3.42, 3.05, 26.2], [-0.31, 2.39, 24.86], [-2.0, 4.77, 24.46], [-4.83, 5.59, 24.03], [-3.14, 2.84, 22.68], [-0.38, 3.65, 22.26], [-2.08, 5.98, 21.83], [-4.62, 5.32, 20.58], [1.34, 2.63, 20.04], [-1.52, 3.54, 19.53], [-4.21, 7.63, 31.48], [-1.34, 8.06, 30.92], [-6.51, 5.33, 30.8], [1.97, 4.77, 29.43], [0.28, 7.11, 28.8], [-2.52, 7.83, 28.38], [-6.35, 5.11, 27.07], [1.93, 5.89, 26.66], [2.12, 3.05, 26.2], [-2.16, 7.61, 24.86], [-3.86, 10.02, 24.43], [0.73, 5.58, 24.03], [-4.97, 8.09, 22.65], [-2.28, 8.83, 22.28], [-0.2, 0.83, 21.54], [1.02, 5.39, 20.29], [-0.59, 7.75, 20.08], [-3.25, 8.23, 19.45]], "largest_force_eV_per_A": 0.018}, "run_times": ["structure search with the learned potential PET-MAD and D3 (66 atoms): 83 s on 16 vCPUs (Intel Xeon).", "r²SCAN+rVV10 relaxation of a slab in our DFT code, 3 runs (30 to 66 atoms): 42 to 150 s each on 16 vCPUs (AMD EPYC, Intel Xeon).", "r²SCAN+rVV10 single point of a slab in our DFT code, 3 runs (30 to 66 atoms): 27 to 318 s each on 16 vCPUs (AMD EPYC, Intel Xeon)."]}